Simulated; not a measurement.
{"formula": "Hg3(PO4)Cl", "space_group": "P2_13", "property": "spin–orbit splittings at the band edges", "method": {"name": "r²SCAN with spin–orbit coupling", "program": "dft", "known_error": "In our tests on 11 semiconductors with no atom heavier than tellurium, r²SCAN's split-off energies were typically 5% under the measured ones (in Carrier and Wei, arXiv:cond-mat/0403409), while its gaps are usually too narrow, and its spin splittings have had only one test against measurement (Sakano et al., arXiv:1205.3005)."}, "notes": ["The bands, and so the gap, were made self-consistent with spin–orbit coupling, with no atom moved.", "Coordinates of k are in the reciprocal axes of the conventional cell.", "The remaining notes are on the crystal's structure and ground state.", "The gap in r²SCAN is typically 20 to 30% too narrow, by our tests."], "values": {"r²SCAN_gap_without_the_coupling_eV": 2.85, "r²SCAN_gap_with_the_coupling_eV": 2.82, "valence_top_at": "near k = (0.29, 0, 0)", "conduction_bottom_at": "near k = (0.33, 0.33, 0.33)", "valence_spin_splitting_meV": 4, "conduction_spin_splitting_meV": 5}, "structure": {"cell": {"a": 8.348}, "sites": [["Hg", "12b", 0.0506, 0.3966, 0.3524], ["P", "4a", 0.4804, 0.4804, 0.4804], ["O", "4a", 0.375, 0.375, 0.375], ["O", "12b", 0.0942, 0.1212, 0.4107], ["Cl", "4a", 0.734, 0.734, 0.734]], "relaxed_in": "r²SCAN", "starting_structure": "a measured one from the Crystallography Open Database"}, "ground_state": {"method": "r²SCAN", "program": "dft", "energy_above_hull_meV_per_atom": 6, "magnetic_order": "none"}, "notes_on_the_results": {"notes": ["Without the coupling, neither edge is a threefold level that lies clear of the other bands, so no split-off energy is given.", "Spins at the valence edge: the band's two branches lie 3.5 meV apart. The edge lies 0.157 Å⁻¹ from X, where time reversal makes them meet, and 48 meV higher than the band there. That is more than the splitting, so the edge has been moved by something else, and no linear coefficient describes it.", "Spins at the conduction edge: the band's two branches lie 5.0 meV apart. The edge is a valley away from the k-points at which time reversal makes them meet, so it has no linear coefficient."]}, "run_times": {"this_property": ["r²SCAN+SOC single point with band energies (36 atoms, 3×3×3 k-mesh, with a search for the band edges over many further k-points): 2.0 min on 16 vCPUs (AMD EPYC)."]}}